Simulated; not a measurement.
{"formula": "Ta2Co3", "space_group": "Fdd2", "property": "electric field gradients and quadrupole couplings", "method": {"name": "r²SCAN", "program": "dft", "known_error": "In our tests on 74 crystals, 83 quadrupole couplings of various elements lay typically 10% from the measured ones, and within 25% four times in five, though small ones can be far off."}, "notes": ["The gradients are for atoms at rest. Vzz is the tensor's principal value of largest size. A coupling is the size of eQVzz/h, for the isotope's tabulated quadrupole moment Q (Stone, IAEA, INDC(NDS)-0833, 2021). A site's number counts its element's sites in the structure's order.", "Spin–orbit coupling is left out, which can move the gradients at and beside Ta. In our tests it moved some heavy elements' by next to nothing, and Bi's in Bi₂Se₃ by over half.", "The remaining notes are on the crystal's structure and ground state.", "r²SCAN puts the magnetic metals Cr, Fe and Co too low in energy beside many of their compounds, so one that has been made can seem unstable, most of all where that element is among its competing phases."], "caution": "Some of these results are doubtful; see the notes after them.", "structure": {"cell": {"a": 8.319, "b": 11.796, "c": 5.355}, "sites": [["Ta", "16b", 0.0768, 0.202, 0], ["Co", "8a", 0, 0, 0.1151], ["Co", "16b", 0.0545, 0.1076, 0.4719]], "relaxed_in": "r²SCAN", "starting_structure": "a calculated one from the Alexandria database"}, "values": {"sites": {"Ta": {"Vzz_1e21_V_per_m2": -9.26, "asymmetry": 0.98, "isotope": "181Ta", "quadrupole_coupling_size_MHz": 710, "highest_NQR_line_MHz": 136}, "Co1": {"Vzz_1e21_V_per_m2": 2.51, "asymmetry": 0.84, "Vzz_axis": "at 65° to its shortest bond (to Co)", "isotope": "59Co", "quadrupole_coupling_size_MHz": 25.5, "highest_NQR_line_MHz": 5.06}, "Co2": {"Vzz_1e21_V_per_m2": 2.35, "asymmetry": 0.31, "Vzz_axis": "at 41° to its shortest bond (to Co)", "isotope": "59Co", "quadrupole_coupling_size_MHz": 23.8, "highest_NQR_line_MHz": 5.05}}}, "ground_state": {"method": "r²SCAN", "program": "dft", "energy_above_hull_meV_per_atom": 112, "magnetic_order": "none"}, "notes_on_the_results": {"notes": ["By Löwdin's projections, Co1's d orbitals hold 7.87 electrons, and dxy + dx²−y² − (dxz + dyz)/2 − dz² is −0.01, with z along the axis of Vzz; Co2's d orbitals hold 7.91 electrons, and dxy + dx²−y² − (dxz + dyz)/2 − dz² is −0.05, with z along the axis of Vzz. These counts move charge from anions to cations, so they compare only between sites with like neighbours, and to about 0.03 electron. A positive imbalance makes Vzz more positive, but uneven p orbitals, which aren't counted, often outweigh it.", "At Ta, a coarser mesh of k-points may change the gradient by up to a quarter, or by 0.04 × 10²¹ V/m² where it is small.", "Where the asymmetry is near 1, Vzz's sign and axis say little."]}, "run_times": {"this_property": ["r²SCAN single point with electric field gradients, 2 runs (10 atoms): 28 s (1,440 k-points) and 56 s (3,072 k-points) on 16 vCPUs (AMD EPYC).", "r²SCAN single point (10 atoms, 720 k-points): 89 s on 4 vCPUs (AMD EPYC).", "Together these used 28 vCPU-minutes."]}}